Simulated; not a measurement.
{"formula": "Pb2(BO3)Br", "space_group": "P321", "property": "point defect", "of": {"defect": "Bi on Pb's site"}, "method": {"name": "HSE06 supercell at one k-point, with the atoms held where r²SCAN left them after a search in PBEsol, and corrected for its size", "program": "VASP 6.6.1, with our DFT code for the band gap and the permittivities, and pydefect 0.10.1 for the correction"}, "notes": ["Charges from +1 to −3 were calculated, in a supercell of 56 atoms whose images lie 10.0 Å apart. There, at one mean-value k-point, away from Γ, VASP relaxed 16 defect structures with PBEsol, and then, with r²SCAN, the best at each charge that the defect held. A relaxation stops, often at its first step in the second functional, once it is predicted to gain under 4 meV more in the first or 8 meV in the second, and that gain is counted. One that runs out of steps may have up to 50 meV left. The size correction (after Kumagai and Oba) uses a static permittivity of 10.9 to 14.5 by axis.", "Spin–orbit coupling is left out, and could move a level in the 6p shell of Bi by half an eV or more, though hardly one in its 6s shell.", "Only the nearest neighbours are listed, so longer bonds may be left out.", "In such a compound of Pb, HSE06's gap may be too wide as well as too narrow, and the levels' depths err with it.", "The remaining notes are on the crystal's structure and ground state.", "The gap in r²SCAN is typically 20 to 30% too narrow, by our tests.", "With spin–orbit coupling a gap in r²SCAN is usually too narrow, so it needn't be nearer the real one than the gap without."], "caution": "Some of these results are doubtful; see the notes after them.", "structure": {"cell": {"a": 4.99, "c": 6.79}, "sites": [["Pb", "2d", "1/3", "2/3", 0.21], ["B", "1a", 0, 0, 0], ["O", "3e", 0.7238, 0, 0], ["Br", "1b", 0, 0, 0.5]], "relaxed_in": "r²SCAN", "starting_structure": "a calculated one from the Open Quantum Materials Database"}, "values": {"host_band_gap_eV": 4.29, "stable_charges": null, "transition_levels": [{"charges": "+1/-1", "above_valence_band_eV": 3.19, "below_conduction_band_eV": 1.09}, {"charges": "-1/-3", "above_valence_band_eV": null, "below_conduction_band_eV": null}]}, "ground_state": {"method": "r²SCAN", "program": "our DFT code", "energy_above_hull_meV_per_atom": 0, "magnetic_order": "none"}, "notes_on_the_results": {"notes": ["VASP then ran HSE06 on five of the defect's structures and on the perfect cell, with the atoms held. Those are the states that were stable in r²SCAN or might become so, and the hybrid hasn't tested any other charge. The valence-band top is the perfect cell's highest level, moved by r²SCAN's step from its k-point to the true top, and the gap of 4.3 eV is HSE06's by our DFT code. These values leave out spin–orbit coupling, which narrows the ground state's gap by 0.37 eV.", "The study in r²SCAN has these doubts. At a charge of −3, but for the move of the conduction-band bottom to HSE06's, electrons are bound hardly more deeply than in the perfect crystal, if at all, and may lie on the host. So that charge isn't counted. Whether a charge more negative than −1 is stable isn't known, since that turns on an energy that this method can't give. The hybrid ran only on its structures, so a level beside a charge of −3 isn't settled here either.", "As the Fermi level rises through the gap, the defect's charge seems to go from +1 to −1, then −3. (+1/−1) lies 3.19 eV above the valence-band top and 1.09 eV below the conduction-band bottom. It takes more than one electron at once, but there the charge 0 lies 0.05 eV higher, so near that a negative U isn't shown. (−1/−3) isn't settled, and came out 3.58 eV above the valence-band top and 0.71 eV below the conduction-band bottom. It takes more than one electron at once (negative U), and there the charge −2 lies 0.44 eV higher.", "Counting from the valence-band top, the study from r²SCAN's energies, in the same gap, has (+1/−1) at 3.18 eV; (−1/−3) at 3.58 eV. Not all of that study's levels are settled.", "At a charge of +1, it has 3 O at 2.21 Å, where Pb had 3 O at 2.31 Å. At a charge of −1, it has 2 O at 2.29 Å and 2 Br at 3.11 to 3.17 Å, where Pb had 3 O at 2.31 Å (of which 1 O is now 3.46 Å away), and lies 1.2 Å off the site. At a charge of −3, it has 2 Br at 2.87 to 3.14 Å and 1 Pb at 3.03 Å, where Pb had 3 O at 2.31 Å (of which 3 O are now 3.63 to 4.24 Å away), and lies 1.9 Å off the site, and one Br atom has moved 0.8 Å away from the defect's site."], "on_the_method": {"known_error": "Twenty donors' levels were 0.13 eV from measured ones on average, but the eight deeper than 0.1 eV were 0.3 off and the worst 1.2."}}, "run_times": {"this_property": ["Our DFT code, r²SCAN single point, 2 runs (7 atoms): 6 s (100 k-points) and 17 s (288 k-points) on 4 vCPUs.", "Our DFT code, HSE06 single point with band energies (7 atoms, 36 k-points, bands at 1 k-point): 14 s on 16 vCPUs (AMD EPYC).", "Our DFT code, r²SCAN single point with band energies (7 atoms, 144 k-points, bands at 4 k-points): 11 s on 4 vCPUs (Intel Xeon).", "Our DFT code, r²SCAN DFPT Γ-point phonons, permittivity and Born charges with their ground state (7 atoms, 100 k-points, further k-points of its own for the field's response): 33 s on 16 vCPUs (Intel Xeon).", "pydefect, finite-size charge corrections, 21 runs: 2 to 4 s each on 4 vCPUs (AMD EPYC), summing to 56 s.", "Its runs, timed or not, include those on the perfect crystal, and the semilocal search for the defect's structures."]}}